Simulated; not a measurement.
{"title": "A matched pair for the selective deposition of W: WCl₅, with SiMe₃(NMe₂) as the inhibitor, on W(110) and on SiO₂", "precursor": "WCl₅ [tungsten pentachloride]", "inhibitor": "SiMe₃(NMe₂) [(dimethylamino)trimethylsilane]", "co-reactant": "H₂ [hydrogen]", "series": ["Selective deposition: each precursor, after SiMe₃(NMe₂) [(dimethylamino)trimethylsilane], on two surfaces. The first is bare W(110), and the second is amorphous SiO₂ with 4.1 OH per nm²", "Selective deposition: WCl₅ [tungsten pentachloride], after each inhibitor, on two surfaces. The first is bare W(110), and the second is amorphous SiO₂ with 4.1 OH per nm²"], "method": "Plane-wave PAW DFT, on periodic slabs. Learned potentials quenched any glass and proposed the poses and paths, and r²SCAN+rVV10 refined the lowest, so it gives the structures, bond lengths and charges. The other functionals' energies are single points on those structures, with hybrids only where the slab has a gap. A lower pose or path may exist, and only a few sorts of first reaction were searched. On a layer those were up to three sorts at what is left of the surface, and one attack on the inhibitor.", "known_errors": "Such calculations failed our test of whether they predict a measured selectivity. A kinetic rule, which we fixed beforehand, turned their energies into a call of growth on one surface, on the other, or with no selectivity. It was right for 22 of 50 published cases (44%), where always saying “no selectivity” is right for 25. Of the 25 selective cases it got 6 and had 3 backwards, and it called 9 of the other 25 selective. Where all the functionals agreed it was right for 19 of 38. On 24 further cases it got 11, as does that same guess. This tests the slabs, the energies and that rule together, and says nothing of any one energy's accuracy. The simpler comparisons of rates that are given here weren't tested themselves, and neither they nor the methods' agreement should be read as a forecast of whether or where a film grows. Each surface is one small, ideal patch, which is taken to stay as it is. A rate is that of the most reactive site that was found, however scarce, so a face with few such sites can seem as reactive as one with many. Steps, grain boundaries, dirt, later reactions, the precursor's decomposition in the gas and the growth of nuclei are left out, so a ratio of first steps' rates isn't a film's selectivity. This method's transition states missed our check against measurements: r²SCAN+rVV10 put 18 of 19, mostly of small molecules on silicon and metals, lower against the gas than experiments do, and was off by 0.38 eV on average (76% of their mean size, or 3.7 decades in a rate at 250 °C), and rev-vdW-DF2 by 0.30 eV (59%). A second check judged r²SCAN+rVV10's mean errors by pass marks that we fixed beforehand. Its measurements are mostly of small molecules, and its desorptions mostly of weakly bound ones, near 200 K. The 55 free-energy barriers to desorption from metals were 22% off, mostly too high, which passes, but is no better than guessing one value for all (rev-vdW-DF2 was 30% off, mostly too low, and misses). Without Au and Ag r²SCAN+rVV10's error is 32%, which would miss. The 31 on bare oxides and graphite were 18% off, which passes (rev-vdW-DF2 was 29% off, and misses). The 20 prefactors of desorption were 1.5 decades off, mostly too high, which only just passes, but is no better than guessing one value for all. The 16 free-energy barriers to a first reaction on metals were 26% off, mostly too low, which misses (rev-vdW-DF2 was 26% off, mostly too low, and misses). The 14 free-energy barriers to a layer's decomposition on metals were 51% off, mostly too high, which misses, and is no better than guessing one value for all (rev-vdW-DF2 was 50% off, and misses). The worst was four times too high, in a perfect layer that left its fragments no free site, and 3 more layers gave no value. The 10 chances that a precursor reacts at a collision were 4.2 decades off, too high in 8, which misses, and is no better than guessing one value for all (rev-vdW-DF2 was 4.0 decades off, too high in 8, and misses). About half of those references are our estimates from the dose that saturates a face, whereas the calculation is for its best site. The 12 chances that H₂ or CH₄ reacts at a collision with a metal were 1.6 decades off, too high in 12, which passes (rev-vdW-DF2 was 1.0 decades off, too high in 10, and passes). The 43 full layers' densities were 27% off, which misses. On metals the outcome was right for 42 of 43 molecules that react on heating, and 18 of 27 that leave whole, which misses. Another 5 of its slowest cases hadn't ended. No rate was checked for a precursor of Mo, Ru or Hf, on a native oxide, or for any precursor on a layer. The SiO₂ slab isn't in its lowest form. The values here count from the slab as it was prepared, unless they say otherwise.", "definitions": "Energies are electronic ones, in eV, with no zero-point term. A binding energy, a top and a reaction energy count from the surface and the molecule apart, and are negative where they lie lower. A reaction's top is its highest saddle, or what stands in for one, and its products may lie higher still. Its barrier is that top above the whole molecule's bound state, as it's given. No barrier was searched between that state and the gas or a path's start, so the desorption barrier is taken as the binding's size. A reaction's values are those of the site where its path was followed, and its product may lie lower at another. A table of the fastest reaction's rates takes each method's own fastest at each temperature. But on a layer each reaction's way in from the gas was followed too, and gives the top where it's the harder step. A layer's loss counts from the intact layer, with any co-reactant apart. It's that of one of the better-held molecules, so a weaker one may go sooner, and the last ones later. A method that has no value for it is given r²SCAN+rVV10's in the fates. Those and the uptakes are a freshly dosed layer's, before any co-reactant. A star marks what is bound to the surface, and ·H a molecule or ligand that has taken up a hydrogen.", "rates": {"about": "Rates are by transition-state theory, from each named method's energies on r²SCAN+rVV10's structures, with a value for each temperature. The spread is the range of the methods' logarithms. rev-vdW-DF2 and optB88-vdW are close kin, so their agreement shows little. Gases are ideal, with their translation, rigid rotation, symmetry number and spin. Calculated vibrations are r²SCAN+rVV10's harmonic ones, of the whole molecule and of the surface's light atoms that it engages. A small imaginary one counts as real, and any under 50 cm⁻¹ is raised to that. Vibrations from the clean face are r²SCAN+rVV10's harmonic ones for the same sort of state without the inhibitor, so they leave out any entropy that crowding takes. Estimated vibrations come from a rule of ours, which turns a gas's rigid motions into soft vibrations and is fitted to calculated ones, so their prefactors are only typical ones. On 919 calculated states, most of them outside that fit, it misses the free energy's thermal part by 12% on average (about 13-fold in a rate at 280 °C), and by far more with bulky ligands, so it's shifted to match a like calculated state where there is one. Every site is taken to cover 0.2 nm², to match the calculated one, to ignore its neighbours and to trap each molecule that strikes it while it's empty. Desorption follows from that by detailed balance. “At once” marks a constant over kT/h, about 10¹³ s⁻¹, where this theory fails and no spread is given. A reaction's rate is how fast an unreacted site is converted for good, if that were its only reaction. A product can fall back until its by-product leaves, or until a further step uses it up, which is assumed to take a second. Only the time that a site spends unreacted is counted, so a rate can exceed that step's. A reaction with no barrier, whose product lies below the bound molecule, is taken straight from the gas, with no wait as that molecule, so its rate is an upper limit. A layer's group that leaves as a molecule counts as lost only once it's in the gas. An H atom that splits off an arriving molecule on a metal is assumed not to return. The rate includes the wait for a molecule, so it can't exceed the collisions, and methods that all reach that limit may still differ on the barrier. Tunnelling, other conformers and a weakly bound molecule's free gliding are left out, so the spread isn't the whole error. These are single steps on an ideal face, and not rates of growth.", "celsius": [250, 400, 550], "pressures_Pa": {"precursor": 10, "inhibitor": 100, "co-reactant": 100}}, "surfaces": {"W(110)": {"is": "bare W(110)", "work_function_eV": {"r²SCAN+rVV10": 4.99}}, "SiO₂": {"is": "amorphous SiO₂ with 4.1 OH per nm²", "note": "This is one patch of 1.5 nm² of one glass, whose sites differ from each other and from other patches'. It has strained small rings, and hollows about 5 Å deep.", "slab's_band_edges_from_the_vacuum_eV": {"r²SCAN+rVV10": {"highest_filled": -8.15, "lowest_empty": -1.93}, "HSE06-D3(BJ)": {"highest_filled": -9.09, "lowest_empty": -1.75}}}}, "precursor_on_the_clean_surfaces": {"W(110)": {"cell": "1.13 nm², 64 atoms before the gas, 3×3 k-points and 510 eV", "doubts": ["Some of these results are doubtful; see the notes after them."], "whole_molecule": {"held_by": "4 bonds between its W and the face's W and 6 bonds between its Cl and the face's W", "shortest_distances_Å": {"its W to the face's W": 2.71, "its Cl to the face's W": 2.43}, "its_most_stretched_bond": "W–Cl, by 15%", "bader_charge_of_the_bound_molecule_e": -1.65, "binding_energy_eV": {"r²SCAN+rVV10": -6.14, "rev-vdW-DF2": -5.65, "optB88-vdW": -5.49, "spread": "0.65 eV (11%)"}, "vibrations": "calculated", "desorption": {"log10_prefactor_per_second_at_400_C": 18.1, "log10_rate_constant_per_second": {"r²SCAN+rVV10": [-39.7, -26.8, -18.6], "rev-vdW-DF2": [-35.1, -23.2, -15.7], "optB88-vdW": [-33.5, -22.0, -14.7], "spread": [6.2, 4.8, 3.9]}}}, "fastest_reaction_by_r²SCAN+rVV10_at_400_C": {"equation": "WCl₅ → WCl₄* + Cl*", "doubts": ["Some of these results are doubtful; see the notes after them."], "sort": "scission of its W–Cl bond", "bader_charge_of_the_gas's_atoms_at_its_end_e": -1.9, "vibrations": "calculated", "notes_on_the_results": {"doubts": ["No barrier was found on the path to its product, so its rate is an upper limit."]}}, "notes_on_the_results": {"doubts": ["The search for poses also met a reacted state (WCl₅ → WCl₃* + Cl* + Cl*) at about -7.0 eV in r²SCAN+rVV10, below the bound molecule and every product on the surface that is given. No path to it is given, so the molecule may be held more firmly than these values and rates suggest."]}}, "SiO₂": {"cell": "1.45 nm², 101 atoms before the gas, 1×1 k-points and 540 eV", "whole_molecule": {"held_by": "1 bond between its W and the face's O and 3 hydrogen bonds between its Cl and the face's H", "shortest_distances_Å": {"its W to the face's O": 2.2, "its Cl to the face's H": 2.15}, "its_most_stretched_bond": "W–Cl, by 5%", "bader_charge_of_the_bound_molecule_e": -0.04, "binding_energy_eV": {"r²SCAN+rVV10": -1.17, "rev-vdW-DF2": -0.98, "optB88-vdW": -1.15, "HSE06-D3(BJ)": -1.2, "spread": "0.22 eV (19%)"}, "vibrations": "calculated", "desorption": {"log10_prefactor_per_second_at_400_C": 17.8, "log10_rate_constant_per_second": {"r²SCAN+rVV10": [7.5, 9.8, 11.3], "rev-vdW-DF2": [9.3, 11.2, 12.4], "optB88-vdW": [7.7, 10.0, 11.4], "HSE06-D3(BJ)": [7.2, 9.6, 11.0], "spread": [2.1, 1.6, 1.4]}}}, "fastest_reaction_by_r²SCAN+rVV10_at_400_C": {"equation": "O–H* + WCl₅ → O–WCl₄* + HCl", "doubts": ["Some of these results are doubtful; see the notes after them."], "sort": "exchange of its Cl with the face's O–H", "lengths_at_its_top_Å": {"O–H, parting": 2.39, "H–Cl, forming": 1.3, "W–O, forming": 1.86}, "reaction_energy_with_the_by_product_in_the_gas_eV": {"r²SCAN+rVV10": -0.64, "rev-vdW-DF2": -0.42, "optB88-vdW": -0.58, "HSE06-D3(BJ)": -0.64, "spread": "0.22 eV (34%)"}, "the_same_with_the_product_settled_to_a_lower_form_which_the_rates_do_not_use_eV": {"r²SCAN+rVV10": -0.91, "rev-vdW-DF2": -0.72, "optB88-vdW": -0.87, "HSE06-D3(BJ)": -0.96, "spread": "0.24 eV (26%)"}, "desorption_barrier_of_the_by_product_eV": "The products lie under 0.1 eV higher apart than where the path ended, which may be a strained state.", "vibrations": "calculated", "log10_prefactor_per_second_at_400_C": 13.7, "notes_on_the_results": {"doubts": ["Another proposed path, which might be lower, came to nothing in DFT.", "Its saddle is very loose, or another motion's."]}}, "other_reactions": [{"equation": "WCl₅ → WCl₄* + Cl*"}]}}, "inhibitor_on_the_clean_surfaces": {"W(110)": {"cell": "1.13 nm², 64 atoms before the gas, 3×3 k-points and 510 eV", "whole_molecule": {"held_by": "1 bond between its N and the face's W", "shortest_distances_Å": {"its N to the face's W": 2.41}, "its_most_stretched_bond": "Si–N, by 6%", "bader_charge_of_the_bound_molecule_e": -0.08, "binding_energy_eV": {"r²SCAN+rVV10": -1.38, "rev-vdW-DF2": -1.11, "optB88-vdW": -1.14, "spread": "0.27 eV (20%)"}, "vibrations": "calculated", "desorption": {"log10_prefactor_per_second_at_400_C": 18.8, "log10_rate_constant_per_second": {"r²SCAN+rVV10": [6.2, 9.0, 10.8], "rev-vdW-DF2": [8.8, 11.1, 12.5], "optB88-vdW": [8.6, 10.9, 12.3], "spread": [2.6, 2.1, 1.7]}}}, "fastest_reaction_by_r²SCAN+rVV10_at_400_C": {"equation": "SiMe₃(NMe₂) → C₅H₁₄NSi* + H*, by C–H scission", "doubts": ["Some of these results are doubtful; see the notes after them."], "sort": "scission of one of its C–H bonds", "lengths_at_its_top_Å": {"C–H, parting": 1.39}, "bader_charge_of_the_gas's_atoms_at_its_end_e": -1.13, "reaction_energy_eV": {"r²SCAN+rVV10": -2.61, "rev-vdW-DF2": -2.16, "optB88-vdW": -2.03, "spread": "0.58 eV (22%)"}, "vibrations": "calculated", "log10_prefactor_per_second_at_400_C": 12.1, "notes_on_the_results": {"doubts": ["By r²SCAN+rVV10 at 400 °C its H could return within a second, so its rate holds only if that H is carried off.", "Its reaction energy is that of a lower form of the product, to which no way was calculated."]}}, "other_reactions": [{"equation": "SiMe₃(NMe₂) → SiMe₃* + NMe₂*", "doubts": ["Some of these results are doubtful; see the notes after them."], "r²SCAN+rVV10": {"reaction_energy_eV": -2.57}, "notes_on_the_results": {"doubts": ["No path was found.", "On its path the molecule comes near its periodic image, so the values include that contact."]}}]}, "SiO₂": {"cell": "1.45 nm², 101 atoms before the gas, 1×1 k-points and 540 eV", "whole_molecule": {"held_by": "1 hydrogen bond between its N and the face's H", "shortest_distances_Å": {"its N to the face's H": 1.61}, "its_most_stretched_bond": "Si–N, by 3%", "bader_charge_of_the_bound_molecule_e": 0.12, "binding_energy_eV": {"r²SCAN+rVV10": -1.08, "rev-vdW-DF2": -1.06, "optB88-vdW": -1.3, "HSE06-D3(BJ)": -1.18, "ωB97M-V": -1.06, "spread": "0.24 eV (22%)"}, "vibrations": "calculated", "desorption": {"log10_prefactor_per_second_at_400_C": 18.2, "log10_rate_constant_per_second": {"r²SCAN+rVV10": [8.8, 10.9, 12.2], "rev-vdW-DF2": [9.0, 11.1, 12.4], "optB88-vdW": [6.7, 9.3, 10.9], "HSE06-D3(BJ)": [7.9, 10.2, 11.7], "ωB97M-V": [9.1, 11.1, 12.4], "spread": [2.4, 1.8, 1.5]}}}, "fastest_reaction_by_r²SCAN+rVV10_at_400_C": {"equation": "O–H* + SiMe₃(NMe₂) → O–SiMe₃* + HNMe₂", "doubts": ["Some of these results are doubtful; see the notes after them."], "sort": "exchange of its NMe₂ with the face's O–H", "lengths_at_its_top_Å": {"O–H, parting": 2.16, "H–N, forming": 1.02, "Si–O, forming": 1.93}, "reaction_energy_with_the_by_product_in_the_gas_eV": {"r²SCAN+rVV10": -0.99, "rev-vdW-DF2": -0.92, "optB88-vdW": -1.02, "HSE06-D3(BJ)": -1.01, "ωB97M-V": -1.0, "spread": "0.10 eV (10%)"}, "desorption_barrier_of_the_by_product_eV": {"r²SCAN+rVV10": 0.51, "rev-vdW-DF2": 0.47, "optB88-vdW": 0.66, "HSE06-D3(BJ)": 0.54, "ωB97M-V": 0.54, "spread": "0.19 eV (37%)"}, "vibrations": "calculated", "log10_prefactor_per_second_at_400_C": 12.1, "notes_on_the_results": {"doubts": ["An approximate top stands in for its transition state, so its rate is rough.", "Its top is a saddle that a separate search of ours found, and wasn't converged again here."]}}}}, "inhibitor_layers": {"W(110)": {"form": "a layer of SiC₅H₁₄N from SiMe₃(NMe₂), held by C–W and N–W bonds (SiMe₃(NMe₂) → SiC₅H₁₄N* + ½ H₂)", "molecules_in_the_cell": 3, "molecules_per_nm2": 2.0, "height_Å": 5.4, "bonds_to_the_face": {"Si–W": {"for_each_molecule": 0.3, "mean_Å": 3.18}, "C–W": {"for_each_molecule": 2.3, "mean_Å": 2.36}, "N–W": {"for_each_molecule": 1.0, "mean_Å": 2.4}}, "share_of_the_face_hidden_from_above": 0.84, "widest_opening_from_above_Å": 1.4, "widest_opening_with_one_missing_Å": 7.0, "energy_of_adding_the_first_eV": {"r²SCAN+rVV10": -1.63, "rev-vdW-DF2": -1.39, "optB88-vdW": -1.34, "spread": "0.29 eV (18%)"}, "loss_by_heat": {"equation": "C₅H₁₄NSi* → CH₂* + C₄H₁₂NSi*", "doubts": ["Only the scission of one of each molecule's Si–C bonds was searched. Its other bonds may part far sooner.", "Some of these results are doubtful; see the notes after them."], "reaction_energy_eV": {"r²SCAN+rVV10": -0.3, "rev-vdW-DF2": -0.24, "optB88-vdW": -0.12, "spread": "0.18 eV (60%)"}, "vibrations": "calculated and estimated", "log10_rate_of_crossing_its_top_per_molecule_per_second": {"r²SCAN+rVV10": [11.0, 11.4, 11.6], "rev-vdW-DF2": [10.9, 11.2, 11.5], "optB88-vdW": [10.2, 10.7, 11.1], "spread": [0.8, 0.7, 0.5]}, "notes_on_the_results": {"doubts": ["By r²SCAN+rVV10 at 400 °C its product mostly falls back, so its rate of crossing is an upper limit on its decomposing by this path.", "In C₅H₁₄NSi* → CH₂* + C₄H₁₂NSi* nothing was followed to the gas. Its products lie where the path ended, which may be far above their lowest places. So the molecule may decompose nearly as fast as it crosses that top."]}}, "loss_by_H₂": {"equation": "C₅H₁₄NSi* + H₂ → SiMe₃(NMe₂) + H*", "doubts": ["Some of these results are doubtful; see the notes after them."], "reaction_energy_with_the_by_product_in_the_gas_eV": {"r²SCAN+rVV10": 0.5, "rev-vdW-DF2": 0.46, "optB88-vdW": 0.57, "spread": "0.11 eV (22%)"}, "vibrations": "calculated", "log10_rate_per_molecule_per_second": {"r²SCAN+rVV10": [-1.5, 1.7, 2.7], "rev-vdW-DF2": [-0.5, 2.0, 2.6], "optB88-vdW": [-0.6, 2.2, 2.9], "spread": [1.0, 0.5, 0.3]}, "notes_on_the_results": {"doubts": ["Its path passes through a minimum at -1.58 eV in r²SCAN+rVV10, and its rate includes the wait there, with another state's vibrations standing in for that minimum's.", "Its saddle is very loose, or another motion's.", "The layer is crowded, in that its weakest molecule gains 0.3 eV less than a lone one in r²SCAN+rVV10. Any one molecule's loss can relieve that, so a fast loss may only thin the layer."]}}}, "SiO₂": {"form": "a layer of SiC₃H₉ from SiMe₃(NMe₂), held by Si–O bonds, in place of some of the face's H (SiMe₃(NMe₂) + H* → SiC₃H₉* + C₂H₇N)", "molecules_in_the_cell": 4, "molecules_per_nm2": 2.8, "height_Å": 3.1, "bonds_to_the_face": {"Si–O": {"for_each_molecule": 1.0, "mean_Å": 1.67}}, "share_of_the_face_hidden_from_above": 0.79, "widest_opening_from_above_Å": 3.2, "widest_opening_with_one_missing_Å": 5.1, "face's_protons_left_in_the_cell": {"O–H": 2}, "energy_of_adding_the_first_eV": {"r²SCAN+rVV10": -1.06, "rev-vdW-DF2": -0.97, "optB88-vdW": -1.11, "HSE06-D3(BJ)": -1.12, "ωB97M-V": -1.06, "spread": "0.15 eV (14%)"}, "loss_by_heat": {"equation": "C₃H₉OSi* + H* → C₃H₁₀OSi", "doubts": ["Some of these results are doubtful; see the notes after them."], "reaction_energy_with_the_by_product_in_the_gas_eV": {"r²SCAN+rVV10": 2.16, "rev-vdW-DF2": 1.95, "optB88-vdW": 2.21, "HSE06-D3(BJ)": 2.31, "ωB97M-V": 2.17, "spread": "0.36 eV (17%)"}, "vibrations": "calculated and estimated", "log10_rate_per_molecule_per_second": {"r²SCAN+rVV10": [-1.4, 2.0, 4.1], "rev-vdW-DF2": [-0.4, 2.7, 4.7], "optB88-vdW": [-1.5, 2.2, 4.3], "HSE06-D3(BJ)": [-2.5, 1.3, 3.5], "ωB97M-V": [-1.7, 1.8, 3.9], "spread": [2.1, 1.4, 1.2]}, "notes_on_the_results": {"doubts": ["Its top has no imaginary vibration among the atoms that were moved, so it's very flat, or needs more of the face to move.", "A path with a saddle 0.28 eV lower was passed over, for its poorer product or its other stages.", "The step C₃H₉OSi* + H* → C₃H₁₀OSi uses up a cell's 2 remaining acidic H, so by itself it can take at most 2 of its 4 molecules, and only thins the layer.", "The layer is crowded, in that its weakest molecule gains 0.4 eV less than a lone one in r²SCAN+rVV10. Any one molecule's loss can relieve that, so a fast loss may only thin the layer."]}}, "loss_by_H₂": {"equation": "C₃H₉Si* + H₂ → C₃H₁₀Si + H*", "doubts": ["Some of these results are doubtful; see the notes after them."], "reaction_energy_with_the_by_product_in_the_gas_eV": {"rev-vdW-DF2": 1.13, "optB88-vdW": 1.4, "HSE06-D3(BJ)": 1.21, "ωB97M-V": 1.29}, "vibrations": "calculated", "log10_rate_per_molecule_per_second": {"rev-vdW-DF2": [-19.4, -14.2, -10.9], "optB88-vdW": [-20.0, -14.7, -11.3], "HSE06-D3(BJ)": [-14.7, -11.3], "ωB97M-V": [-21.4, -15.8, -12.2]}, "notes_on_the_results": {"doubts": ["The layer is crowded, in that its weakest molecule gains 0.4 eV less than a lone one in r²SCAN+rVV10. Any one molecule's loss can relieve that, so a fast loss may only thin the layer."]}}}}, "precursor_on_a_full_layer": {"W(110)": {"note": "These take the layer as given, though r²SCAN+rVV10 doesn't show it to stay at 250 or 400 or 550 °C.", "cell": "1.48 nm², with 147 atoms in the slab and its layer, 2×2 k-points and a cutoff of 510 eV", "doubts": ["Some of these results are doubtful; see the notes after them."], "not_searched": ["No further reaction was searched, since in the learned potential the precursor reacts freely with the face itself."], "whole_molecule": {"held_by": "bonding of its W to the face's W and bonding of its Cl to the face's W", "shortest_distances_Å": {"its Cl to the face's W": 2.47, "its W to the face's W": 2.63}, "height_of_its_W_above_the_undisturbed_layer's_highest_heavy_atom_Å": -2.6, "bader_charge_of_the_bound_molecule_e": -1.93, "binding_energy_eV": {"r²SCAN+rVV10": -5.09, "rev-vdW-DF2": -4.65, "optB88-vdW": -4.72, "spread": "0.44 eV (9%)"}, "vibrations": "estimated", "desorption": {"log10_prefactor_per_second_at_400_C": 17.6, "log10_rate_constant_per_second": {"r²SCAN+rVV10": [-30.2, -19.5, -12.8], "rev-vdW-DF2": [-25.9, -16.2, -10.1], "optB88-vdW": [-26.6, -16.7, -10.5], "spread": [4.3, 3.3, 2.7]}}}, "fastest_reaction_by_r²SCAN+rVV10_at_400_C": {"doubts": ["Its top is a structure with a sum of its reacting bonds' lengths held where, in DFT's own scan along that, the force on its spring changed sign.", "Some of these results are doubtful; see the notes after them."], "sort": "scission of its W–Cl bond", "lengths_at_its_top_Å": {"W–Cl, parting": 2.85}, "reaction_energy_eV": {"r²SCAN+rVV10": -5.24, "rev-vdW-DF2": -4.7, "optB88-vdW": -4.63, "spread": "0.61 eV (12%)"}, "vibrations": "from the clean face and estimated", "log10_prefactor_per_second_at_400_C": 13.2, "notes_on_the_results": {"doubts": ["A constrained structure stands in for its transition state, so its rate is rough. By r²SCAN+rVV10 at 400 °C its product mostly falls back, so its rate rests on the assumed further step, and would be higher if that is quicker.", "The search moved inhibitors by up to 2.7 Å across the face, and the energies include that. No barrier to those moves was calculated, so the layer may block more than this shows.", "Other bonds changed too, or an inhibitor was pushed up, and the energies include that."]}}, "notes_on_the_results": {"doubts": ["The search moved inhibitors by up to 2.6 Å across the face, and the energies include that. No barrier to those moves was calculated, so the layer may block more than this shows."]}}, "SiO₂": {"note": "These take the layer as given, though r²SCAN+rVV10 doesn't show it to stay at 400 or 550 °C.", "cell": "1.45 nm², with 149 atoms in the slab and its layer, 1×1 k-points and a cutoff of 540 eV", "not_searched": ["The clean face's reaction WCl₅ → WCl₄* + Cl* wasn't searched here."], "whole_molecule": {"held_by": "no bond or hydrogen bond, going by distances", "shortest_distances_Å": {"its Cl to an inhibitor's H": 2.74}, "height_of_its_W_above_the_undisturbed_layer's_highest_heavy_atom_Å": 1.0, "bader_charge_of_the_bound_molecule_e": 0.0, "binding_energy_eV": {"r²SCAN+rVV10": -0.57, "rev-vdW-DF2": -0.45, "optB88-vdW": -0.73, "HSE06-D3(BJ)": -0.72, "spread": "0.28 eV (49%)"}, "vibrations": "estimated", "desorption": {"log10_rate_constant_per_second": {"r²SCAN+rVV10": [12.5, "at once", "at once"], "rev-vdW-DF2": ["at once", "at once", "at once"], "optB88-vdW": [11.0, 12.3, 13.1], "HSE06-D3(BJ)": [11.1, 12.4, 13.2]}}}, "fastest_reaction_by_r²SCAN+rVV10_at_400_C": {"equation": "O–[C₃H₉Si]* + WCl₅ → O–WCl₄* + [C₃H₉Si]Cl, where the inhibitor's group is in square brackets", "sort": "an attack across the Si–O bond that anchors the inhibitor", "lengths_at_its_top_Å": {"Si–O, parting": 2.41, "Si–Cl, forming": 2.76, "W–O, forming": 2.02}, "reaction_energy_with_the_by_product_in_the_gas_eV": {"r²SCAN+rVV10": 0.03, "rev-vdW-DF2": 0.08, "optB88-vdW": 0.11, "HSE06-D3(BJ)": -0.08, "spread": "0.19 eV"}, "desorption_barrier_of_the_by_product_eV": "The products lie under 0.1 eV higher apart than where the path ended, which may be a strained state.", "vibrations": "estimated", "log10_prefactor_per_second_at_400_C": 12.6}, "other_reactions": [{"equation": "O–H* + WCl₅ → O–WCl₄* + HCl", "r²SCAN+rVV10": {"reaction_energy_with_the_by_product_in_the_gas_eV": 0.31}}]}}, "precursor_on_a_layer_with_one_molecule_missing": {"W(110)": {"note": "These take the layer as given, though r²SCAN+rVV10 doesn't show it to stay at 250 or 400 or 550 °C.", "cell": "1.48 nm², with 126 atoms in the slab and its layer, 2×2 k-points and a cutoff of 510 eV", "not_searched": ["No further reaction was searched, since in the learned potential the precursor reacts freely with the face itself."], "whole_molecule": {"held_by": "bonding of its W to the face's W and bonding of its Cl to the face's W", "shortest_distances_Å": {"its Cl to the face's W": 2.46, "its W to the face's W": 2.65}, "height_of_its_W_above_the_undisturbed_layer's_highest_heavy_atom_Å": -2.7, "bader_charge_of_the_bound_molecule_e": -2.0, "binding_energy_eV": {"r²SCAN+rVV10": -6.71, "rev-vdW-DF2": -6.24, "optB88-vdW": -6.19, "spread": "0.52 eV (8%)"}, "vibrations": "estimated", "desorption": {"log10_prefactor_per_second_at_400_C": 17.6, "log10_rate_constant_per_second": {"r²SCAN+rVV10": [-45.8, -31.6, -22.7], "rev-vdW-DF2": [-41.3, -28.1, -19.8], "optB88-vdW": [-40.8, -27.7, -19.5], "spread": [5.0, 3.9, 3.2]}}}, "fastest_reaction_by_r²SCAN+rVV10_at_400_C": {"doubts": ["Its top is a structure with a sum of its reacting bonds' lengths held where, in DFT's own scan along that, the force on its spring changed sign.", "Some of these results are doubtful; see the notes after them."], "sort": "scission of its W–Cl bond", "lengths_at_its_top_Å": {"W–Cl, parting": 3.57}, "reaction_energy_eV": {"r²SCAN+rVV10": -7.22, "rev-vdW-DF2": -6.74, "optB88-vdW": -6.67, "spread": "0.55 eV (8%)"}, "vibrations": "from the clean face and estimated", "log10_prefactor_per_second_at_400_C": 13.2, "notes_on_the_results": {"doubts": ["A constrained structure stands in for its transition state, so its rate is rough.", "Other bonds changed too, or an inhibitor was pushed up, and the energies include that."]}}}, "SiO₂": {"note": "These take the layer as given, though r²SCAN+rVV10 doesn't show it to stay at 400 or 550 °C.", "cell": "1.45 nm², with 137 atoms in the slab and its layer, 1×1 k-points and a cutoff of 540 eV", "not_searched": ["The clean face's reaction WCl₅ → WCl₄* + Cl* wasn't searched here."], "whole_molecule": {"held_by": "bonding of its W to the face's O and hydrogen bonding of its Cl to the face's H", "shortest_distances_Å": {"its Cl to the face's H": 2.59, "its W to the face's O": 2.2}, "height_of_its_W_above_the_undisturbed_layer's_highest_heavy_atom_Å": -0.5, "bader_charge_of_the_bound_molecule_e": -0.09, "binding_energy_eV": {"r²SCAN+rVV10": -0.86, "rev-vdW-DF2": -0.65, "optB88-vdW": -0.94, "HSE06-D3(BJ)": -0.98, "spread": "0.33 eV (38%)"}, "vibrations": "estimated", "desorption": {"log10_prefactor_per_second_at_400_C": 17.3, "log10_rate_constant_per_second": {"r²SCAN+rVV10": [9.6, 11.4, 12.4], "rev-vdW-DF2": [11.7, 12.9, "at once"], "optB88-vdW": [8.9, 10.8, 12.0], "HSE06-D3(BJ)": [8.5, 10.5, 11.7], "spread": [3.2, 2.4, null]}}}, "other_reactions": [{"equation": "O–[C₃H₉Si]* + WCl₅ → O–WCl₄* + [C₃H₉Si]Cl, where the inhibitor's group is in square brackets", "doubts": ["Some of these results are doubtful; see the notes after them."], "r²SCAN+rVV10": {"reaction_energy_with_the_by_product_in_the_gas_eV": -0.17}, "notes_on_the_results": {"doubts": ["Its saddle wasn't followed down to the reactants and the products."]}}]}}, "comparison": {"about": "These are calculated steps on ideal slabs, and no forecast of whether or where a film grows, even where the methods agree. A rule that we built on such steps called 22 of 50 published cases of selective deposition rightly (44%), where always saying “no selectivity” gets 25. What follows comes from the same states as the rates above. The precursor's uptake is how often an empty site gains it for at least a second. Where the bound molecule stays that long, every collision is assumed to count, less any that a calculated saddle before that state turns back. Otherwise it's the collisions times the chance of its likeliest reaction that leaves its central atom there. It has a range where a product can fall back or carry that atom off, or where the whole molecule, if it ignored its neighbours, would fill most sites but leaves within a second, as the further step that uses that state up takes a second or no time. Where r²SCAN+rVV10 has a by-product leave within that second, its calculated exit is the further step, and gives no range. By our own criterion the inhibitor stays where a lone molecule takes the layer's form within 100 s at 100 Pa, and then can't return to the gas within a second. A form that loses an H to a metal, or an acidic one to a bare metallic nitride's N or a metal's adsorbed O (whose hop to the metal is assumed), stays instead unless it's over 0.2 eV uphill in free energy, with that H adsorbed or gone as H₂ at 0.1 Pa, and always where we lack the H's energy. The layer is then taken to be complete, unless heat removes one of its molecules, or takes one over the top of a scission on a metal (other than a β hydrogen's), within a second, which may only thin it, and the precursor then has no rate. Nor has it where a form that wouldn't last crosses such a top, or loses one of two fragments other than H, sooner than it returns to the gas. Otherwise, where no form stays the surface is taken to be clean, though a few molecules may still break there, and where only another form does, whose layer wasn't calculated, the precursor has no rate. A layer is full by our own cut-off on what a further molecule gains, and a missing molecule's site is as it was before the inhibitor came. Further bonds, cross-links and reactions of a molecule's leftover ligands are left out, and only a few sorts of loss were searched. A form that has given off a by-product is assumed not to return, though on a hydroxylated oxide it might, by taking a neighbouring OH's proton.", "the_inhibitor's_fate": {"W(110)": {"note": "These leave out a possible way of decomposing, which wasn't searched.", "r²SCAN+rVV10": ["thins or decomposes", "thins or decomposes", "thins or decomposes"], "rev-vdW-DF2": ["thins or decomposes", "thins or decomposes", "thins or decomposes"], "optB88-vdW": ["thins or decomposes", "thins or decomposes", "thins or decomposes"]}, "SiO₂": {"r²SCAN+rVV10": ["stays", "is thinned by heat", "is thinned by heat"], "rev-vdW-DF2": ["stays", "is thinned by heat", "is thinned by heat"], "optB88-vdW": ["stays", "is thinned by heat", "is thinned by heat"], "HSE06-D3(BJ)": ["stays", "is thinned by heat", "is thinned by heat"], "ωB97M-V": ["stays", "is thinned by heat", "is thinned by heat"]}}, "log10_of_the_precursor's_uptake_on_W(110)_over_that_on_SiO₂": {"without the inhibitor": {"r²SCAN+rVV10": [0.1, 0.7, 1.2], "rev-vdW-DF2": [1.3, 2.0, 2.3], "optB88-vdW": [0.1, 0.7, 1.2], "spread": [1.2, 1.3, 1.1]}}, "at_400_C": {"the inhibitor": "By r²SCAN+rVV10, on W(110) the inhibitor thins or decomposes, and on SiO₂ it is thinned by heat. On W(110) the layer's form lasts only if the H that it loses is carried off. On W(110) heat breaks up a better-held molecule of the layer in very roughly 10^-11 s (C₅H₁₄NSi* → CH₂* + C₄H₁₂NSi*, -0.3 eV), though its fragments may rejoin. What that leaves can differ from the calculated gap. On W(110) H₂ removes a better-held molecule of the layer in very roughly 10^-2 s (C₅H₁₄NSi* + H₂ → SiMe₃(NMe₂) + H*, +0.5 eV), which may only thin it, as it's crowded. What that leaves can differ from the calculated gap. On SiO₂ the inhibitor's own barrier is rough, as its top is no saddle. On SiO₂ heat removes a better-held molecule of the layer in very roughly 10^-2 s (C₃H₉OSi* + H* → C₃H₁₀OSi, +2.2 eV), but that uses up the acidic H, and so only thins it. What that leaves can differ from the calculated gap.", "without the inhibitor": "By r²SCAN+rVV10, on W(110) the precursor binds by 6.1 eV and stays, and is assumed to be taken up at every collision, which is an upper limit, as any barrier on its way in is left out. On SiO₂ the precursor is taken up by reacting (O–H* + WCl₅ → O–WCl₄* + HCl), at about 10^3 s⁻¹. Its calculated uptake is within tenfold on the two by r²SCAN+rVV10 and optB88-vdW, but at least tenfold faster on W(110) by rev-vdW-DF2. It's over 1 s⁻¹ on both by all 3 methods."}}}